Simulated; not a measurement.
{"formula": "TmAcWO6", "space_group": "P312", "property": "point defect", "of": {"defect": "Tm on W's site"}, "method": {"name": "HSE06 supercell at one k-point, with the atoms held where r²SCAN left them after a search in PBEsol, and corrected for its size, with the 4f electrons of Tm held in the core, as many as Tm³⁺ has", "program": "VASP 6.6.1, with our DFT code for the band gap and the permittivities, and pydefect 0.10.1 for the correction", "known_error": "This sort of defect wasn't checked systematically, but donors' levels deeper than 0.1 eV were 0.3 eV from measured ones on average, and anion vacancies' 0.5 eV; any level at which the 4f shell of Tm gains or loses an electron is missing, and so is any charge that needs one; it binds localised holes less deeply than our study in r²SCAN, by up to 2 eV in the widest gaps."}, "notes": ["Charges from +3 to −3 were calculated, in a supercell of 54 atoms whose images lie 9.5 Å apart. There, at one mean-value k-point, away from Γ, VASP relaxed 25 defect structures with PBEsol, and then, with r²SCAN, the best at each charge that the defect held. A relaxation stops, often at its first step in the second functional, once it is predicted to gain under 4 meV more in the first or 8 meV in the second, and that gain is counted. One that runs out of steps may have up to 50 meV left. The size correction (after Kumagai and Oba) uses a static permittivity of 22 to 23 by axis.", "This Tm has no valence electron left to give once the defect's charge is −3, so at −1 the further holes are on the host's atoms. Only the nearest neighbours are listed, so longer bonds may be left out.", "In such a compound of W, HSE06's gap may be too wide as well as too narrow, and the levels' depths err with it.", "The remaining notes are on the crystal's structure and ground state.", "Tm is calculated as trivalent, with its 4f electrons held in the core, so their moment and levels are left out. Its PAW file is pslibrary's, regenerated with an added f projector that was set by agreement with VASP.", "Tm's empty 4f level may really lie below the conduction band, and narrow the gap.", "The gap in r²SCAN is usually too narrow, unless a real 4f level lies inside it.", "With spin–orbit coupling a gap in r²SCAN is usually too narrow, so it needn't be nearer the real one than the gap without.", "The ground state's values with spin–orbit coupling are our DFT code's without it, plus the changes that VASP finds in r²SCAN, since our DFT code can't add it with our PAW files that hold 4f electrons in the core."], "caution": "Some of these results are doubtful; see the notes after them.", "structure": {"cell": {"a": 5.498, "c": 5.224}, "sites": [["Tm", "1a", 0, 0, 0], ["Ac", "1d", "1/3", "2/3", 0.5], ["W", "1e", "2/3", "1/3", 0], ["O", "6l", 0.3692, 0.0546, 0.7906]], "relaxed_in": "r²SCAN", "starting_structure": "a calculated one from the Alexandria database"}, "values": {"host_band_gap_eV": 4.68, "stable_charges": [0, -1, -3], "transition_levels": [{"charges": "0/-1", "above_valence_band_eV": 0.77, "below_conduction_band_eV": 3.91}, {"charges": "-1/-3", "above_valence_band_eV": 1.81, "below_conduction_band_eV": 2.87}]}, "ground_state": {"method": "r²SCAN", "program": "our DFT code", "energy_above_hull_meV_per_atom": 65, "magnetic_order_without_4f_moments": "none"}, "notes_on_the_results": {"notes": ["VASP then ran HSE06 on five of the defect's structures and on the perfect cell, with the atoms held. Those are the states that were stable in r²SCAN or might become so, and the hybrid hasn't tested any other charge. The valence-band top is the perfect cell's highest level, moved by r²SCAN's step from its k-point to the true top, and the gap of 4.7 eV is HSE06's by our DFT code. These values leave out spin–orbit coupling, which narrows the ground state's gap by 0.13 eV. The 4f electrons of Tm are held in the core, so any band edge, level or trapping that they would bring is left out.", "As the Fermi level rises through the gap, the defect's charge goes from 0 to −1, then −3. (0/−1) lies 0.77 eV above the valence-band top and 3.91 eV below the conduction-band bottom. (−1/−3) lies 1.81 eV above the valence-band top and 2.87 eV below the conduction-band bottom. It takes more than one electron at once (negative U), and there the charge −2 lies 0.35 eV higher. No positive state was found to be stable in the gap.", "Counting from the valence-band top, the study from r²SCAN's energies, in the same gap, has (0/−1) at 1.00 eV; (−1/−2) at 1.65 eV; (−2/−3) at 1.71 eV. That study's energy at a charge of −2 isn't plain r²SCAN's, whose self-interaction tends to spread a carrier. The trapped hole's energy is taken from its orbital, as calculated in the same structure without that carrier.", "At a charge of −3, it has 6 O at 2.20 Å, where W had 6 O at 1.93 Å. At a charge of −1, it has 6 O at 2.09 to 2.28 Å, where W had 6 O at 1.93 Å, and lies 0.3 Å off the site, and 2 O atoms have moved 0.8 to 0.9 Å off their sites, and two O have formed a bond of 1.52 Å. At a charge of 0, with one unpaired electron and 73% of the atoms' spin on two O, it has 6 O at 2.08 to 2.29 Å, where W had 6 O at 1.93 Å, and lies 0.3 Å off the site, and 2 O atoms have moved 0.8 to 0.9 Å off their sites, and two O have formed a bond of 1.48 Å.", "At a charge of 0, HSE06 leaves a force of 1.0 eV/Å, net of any in the perfect cell, on an atom, so that state might gain up to some tenths of an eV by relaxing. With self-interaction taken out, the study in r²SCAN traps a hole 1.71 eV from the valence-band top, at a charge of −2. Methods can differ by half an eV or more on such a carrier, even on one structure.", "The remaining notes are on the crystal's structure and ground state.", "The ground state's band edges weren't searched for again with spin–orbit coupling, so its gap with that may be too wide."]}, "run_times": {"this_property": ["Our DFT code, r²SCAN single point (9 atoms, 81 k-points): 8 s on 4 vCPUs (Intel Xeon).", "Our DFT code, HSE06 single point with band energies (9 atoms, 4×4×4 k-mesh, bands at 1 k-point): 1.9 min on 16 vCPUs (Intel Xeon).", "Our DFT code, r²SCAN single point with band energies (9 atoms, 150 k-points, bands at 4 k-points): 15 s on 4 vCPUs (Intel Xeon).", "Our DFT code, r²SCAN DFPT Γ-point phonons, permittivity and Born charges with their ground state (9 atoms, 81 k-points, 160-point k-mesh for the field's response in a reduced basis, 432-point k-mesh for the sum of the electric susceptibility): 3.6 min on 16 vCPUs (Intel Xeon).", "pydefect, finite-size charge corrections, 39 runs: 2 to 4 s each on 4 vCPUs (AMD EPYC), summing to 1.9 min.", "Its runs, timed or not, include those on the perfect crystal, and the semilocal search for the defect's structures."]}}